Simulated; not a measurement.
{"series": "Selective deposition: a molecule's loss from a layer of Hacac [acetylacetone (enol)] on each surface, by NH₃ [ammonia]", "what_changes": "the surface", "about": "These values are gathered from the members' own records, and the series may have further members that aren't given here. A pair of members is compared in the methods that have both. The methods disagree on it if two put it in opposite orders, each by more than any stated margin, and it's otherwise too close to tell if one is within that margin. Signs are counted likewise. A percentage is null where the mean size is within the margin. Agreement between methods doesn't show that they're right.", "quantities": [{"quantity": "the energy of the fastest reaction's top, from the reactants, in eV", "methods_and_checks": ["Each member is the first loss from one small, full layer, of a molecule from its better-held half (or of the nearest pairs, for a disulfide). A molecule's going back as it came is left out of the losses by heat. Which sorts were searched depends on what lies near those molecules, such as a proton of the face's, so a difference between members may be their packings' doing. A lower path, or another reaction altogether, may exist. Plane-wave PAW DFT on slabs in the DFT code. Learned potentials proposed the structures, r²SCAN+rVV10 converged them, and any other method is a single point on those. Energies have no zero-point terms. The fastest of the searched reactions is taken for each member, by transition-state theory at 250 °C and 10 Pa, so its sort can change along the series. No rate can exceed the gas's collisions with a site. A star marks what is bound to the surface, and an amorphous face is one small patch, whose sites may not be typical. A product can fall back until its by-product leaves, or until a further step uses it up, which is assumed to take a second. An H atom that splits off an arriving molecule on a metal is assumed not to return. This method's transition states missed our check against measurements: r²SCAN+rVV10 put 18 of 19, mostly of small molecules on silicon and metals, lower against the gas than experiments do, and was off by 0.38 eV on average (76% of their mean size, or 3.7 decades in a rate at 250 °C), and rev-vdW-DF2 by 0.30 eV (59%). A second check judged r²SCAN+rVV10's mean errors by pass marks that we fixed beforehand. Its measurements are mostly of small molecules, and its desorptions mostly of weakly bound ones, near 200 K. The 55 free-energy barriers to desorption from metals were 22% off, mostly too high, which passes, but is no better than guessing one value for all (rev-vdW-DF2 was 30% off, mostly too low, and misses). Without Au and Ag r²SCAN+rVV10's error is 32%, which would miss. The 31 on bare oxides and graphite were 18% off, which passes (rev-vdW-DF2 was 29% off, and misses). The 20 prefactors of desorption were 1.5 decades off, mostly too high, which only just passes, but is no better than guessing one value for all. The 16 free-energy barriers to a first reaction on metals were 26% off, mostly too low, which misses (rev-vdW-DF2 was 26% off, mostly too low, and misses). The 14 free-energy barriers to a layer's decomposition on metals were 51% off, mostly too high, which misses, and is no better than guessing one value for all (rev-vdW-DF2 was 50% off, and misses). The worst was four times too high, in a perfect layer that left its fragments no free site, and 3 more layers gave no value. The 10 chances that a precursor reacts at a collision were 4.2 decades off, too high in 8, which misses, and is no better than guessing one value for all (rev-vdW-DF2 was 4.0 decades off, too high in 8, and misses). About half of those references are our estimates from the dose that saturates a face, whereas the calculation is for its best site. The 12 chances that H₂ or CH₄ reacts at a collision with a metal were 1.6 decades off, too high in 12, which passes (rev-vdW-DF2 was 1.0 decades off, too high in 10, and passes). The 43 full layers' densities were 27% off, which misses. On metals the outcome was right for 42 of 43 molecules that react on heating, and 18 of 27 that leave whole, which misses. Another 5 of its slowest cases hadn't ended. No rate was checked for a precursor of Mo, Ru or Hf, on a native oxide, or for any precursor on a layer. These are calculated steps on ideal slabs, and no forecast of whether or where a film grows, even where the methods agree. A rule that we built on such steps called 22 of 50 published cases of selective deposition rightly (44%), where always saying “no selectivity” gets 25."], "members": [{"member": "bare Cu(111)", "note": "C₅H₇O₂* + NH₃ → Hacac + NH₂*. In r²SCAN+rVV10 its products lie 0.53 eV above that top, which can matter more to its rate. Its cell is the wider one. The face has rearranged under the bound molecule, in that 2 of its Cu–O bonds parted. The binding includes that, and no barrier to it was searched for. ", "r²SCAN+rVV10": 0.29, "rev-vdW-DF2": 0.28, "optB88-vdW": 0.3}, {"member": "bare Ru(0001)", "note": "C₅H₇O₂* + NH₃ → Hacac + NH₂*. A stretch of its way has no located saddle, and a higher one may lie there. In r²SCAN+rVV10 its products lie 0.55 eV above that top, which can matter more to its rate. Its cell is the wider one. The layer is crowded, in that its weakest molecule gains 1.2 eV less than a lone one in r²SCAN+rVV10. Any one molecule's loss can relieve that, so a fast loss may only thin the layer. ", "r²SCAN+rVV10": 0.66, "rev-vdW-DF2": 0.7, "optB88-vdW": 0.63}, {"member": "bare W(110)", "note": "C₅H₇O₂* + NH₃ → Hacac + NH₂*. In r²SCAN+rVV10 its products lie 1.49 eV above that top, which can matter more to its rate. Its cell is the wider one. The layer is crowded, in that its weakest molecule gains 0.5 eV less than a lone one in r²SCAN+rVV10. Any one molecule's loss can relieve that, so a fast loss may only thin the layer. ", "r²SCAN+rVV10": 0.49, "rev-vdW-DF2": 0.52, "optB88-vdW": 0.55}], "agreement": {"margin": 0.03, "all methods": {"on_each_member's_sign": {"agree": 3, "disagree": 0}, "on_each_pair's_order": {"agree": 3, "disagree": 0}}, "rev-vdW-DF2 against r²SCAN+rVV10": {"on_each_member's_sign": {"agree": 3, "disagree": 0}, "on_each_pair's_order": {"agree": 3, "disagree": 0}, "mean_difference": 0.02, "mean_absolute_difference_as_percent_of_the_mean_size": 5.6, "mean_absolute_difference_in_changes_between_members_as_percent_of_their_mean_size": 13.5}, "optB88-vdW against r²SCAN+rVV10": {"on_each_member's_sign": {"agree": 3, "disagree": 0}, "on_each_pair's_order": {"agree": 3, "disagree": 0}, "mean_difference": 0.0133, "mean_absolute_difference_as_percent_of_the_mean_size": 6.9, "mean_absolute_difference_in_changes_between_members_as_percent_of_their_mean_size": 24.3}}}, {"quantity": "the fastest reaction's barrier from the bound molecule, in eV", "methods_and_checks": ["Each member is the first loss from one small, full layer, of a molecule from its better-held half (or of the nearest pairs, for a disulfide). A molecule's going back as it came is left out of the losses by heat. Which sorts were searched depends on what lies near those molecules, such as a proton of the face's, so a difference between members may be their packings' doing. A lower path, or another reaction altogether, may exist. Plane-wave PAW DFT on slabs in the DFT code. Learned potentials proposed the structures, r²SCAN+rVV10 converged them, and any other method is a single point on those. Energies have no zero-point terms. The fastest of the searched reactions is taken for each member, by transition-state theory at 250 °C and 10 Pa, so its sort can change along the series. No rate can exceed the gas's collisions with a site. A star marks what is bound to the surface, and an amorphous face is one small patch, whose sites may not be typical. A product can fall back until its by-product leaves, or until a further step uses it up, which is assumed to take a second. An H atom that splits off an arriving molecule on a metal is assumed not to return. This method's transition states missed our check against measurements: r²SCAN+rVV10 put 18 of 19, mostly of small molecules on silicon and metals, lower against the gas than experiments do, and was off by 0.38 eV on average (76% of their mean size, or 3.7 decades in a rate at 250 °C), and rev-vdW-DF2 by 0.30 eV (59%). A second check judged r²SCAN+rVV10's mean errors by pass marks that we fixed beforehand. Its measurements are mostly of small molecules, and its desorptions mostly of weakly bound ones, near 200 K. The 55 free-energy barriers to desorption from metals were 22% off, mostly too high, which passes, but is no better than guessing one value for all (rev-vdW-DF2 was 30% off, mostly too low, and misses). Without Au and Ag r²SCAN+rVV10's error is 32%, which would miss. The 31 on bare oxides and graphite were 18% off, which passes (rev-vdW-DF2 was 29% off, and misses). The 20 prefactors of desorption were 1.5 decades off, mostly too high, which only just passes, but is no better than guessing one value for all. The 16 free-energy barriers to a first reaction on metals were 26% off, mostly too low, which misses (rev-vdW-DF2 was 26% off, mostly too low, and misses). The 14 free-energy barriers to a layer's decomposition on metals were 51% off, mostly too high, which misses, and is no better than guessing one value for all (rev-vdW-DF2 was 50% off, and misses). The worst was four times too high, in a perfect layer that left its fragments no free site, and 3 more layers gave no value. The 10 chances that a precursor reacts at a collision were 4.2 decades off, too high in 8, which misses, and is no better than guessing one value for all (rev-vdW-DF2 was 4.0 decades off, too high in 8, and misses). About half of those references are our estimates from the dose that saturates a face, whereas the calculation is for its best site. The 12 chances that H₂ or CH₄ reacts at a collision with a metal were 1.6 decades off, too high in 12, which passes (rev-vdW-DF2 was 1.0 decades off, too high in 10, and passes). The 43 full layers' densities were 27% off, which misses. On metals the outcome was right for 42 of 43 molecules that react on heating, and 18 of 27 that leave whole, which misses. Another 5 of its slowest cases hadn't ended. No rate was checked for a precursor of Mo, Ru or Hf, on a native oxide, or for any precursor on a layer. These are calculated steps on ideal slabs, and no forecast of whether or where a film grows, even where the methods agree. A rule that we built on such steps called 22 of 50 published cases of selective deposition rightly (44%), where always saying “no selectivity” gets 25."], "members": [{"member": "bare Cu(111)", "note": "C₅H₇O₂* + NH₃ → Hacac + NH₂*. In r²SCAN+rVV10 its products lie 0.53 eV above that top, which can matter more to its rate. Its cell is the wider one. The face has rearranged under the bound molecule, in that 2 of its Cu–O bonds parted. The binding includes that, and no barrier to it was searched for. ", "r²SCAN+rVV10": 0.98, "rev-vdW-DF2": 0.83, "optB88-vdW": 0.9}, {"member": "bare Ru(0001)", "note": "C₅H₇O₂* + NH₃ → Hacac + NH₂*. A stretch of its way has no located saddle, and a higher one may lie there. In r²SCAN+rVV10 its products lie 0.55 eV above that top, which can matter more to its rate. Its cell is the wider one. The layer is crowded, in that its weakest molecule gains 1.2 eV less than a lone one in r²SCAN+rVV10. Any one molecule's loss can relieve that, so a fast loss may only thin the layer. ", "r²SCAN+rVV10": 1.49, "rev-vdW-DF2": 1.36, "optB88-vdW": 1.25}, {"member": "bare W(110)", "note": "C₅H₇O₂* + NH₃ → Hacac + NH₂*. In r²SCAN+rVV10 its products lie 1.49 eV above that top, which can matter more to its rate. Its cell is the wider one. The layer is crowded, in that its weakest molecule gains 0.5 eV less than a lone one in r²SCAN+rVV10. Any one molecule's loss can relieve that, so a fast loss may only thin the layer. ", "r²SCAN+rVV10": 0.93, "rev-vdW-DF2": 0.88, "optB88-vdW": 0.9}], "agreement": {"margin": 0.03, "all methods": {"on_each_member's_sign": {"agree": 3, "disagree": 0}, "on_each_pair's_order": {"agree": 2, "disagree": 1}}, "rev-vdW-DF2 against r²SCAN+rVV10": {"on_each_member's_sign": {"agree": 3, "disagree": 0}, "on_each_pair's_order": {"agree": 2, "disagree": 1}, "mean_difference": -0.11, "mean_absolute_difference_as_percent_of_the_mean_size": 9.7, "mean_absolute_difference_in_changes_between_members_as_percent_of_their_mean_size": 17.9}, "optB88-vdW against r²SCAN+rVV10": {"on_each_member's_sign": {"agree": 3, "disagree": 0}, "on_each_pair's_order": {"agree": 2, "disagree": 0, "too_close_to_tell": 1}, "mean_difference": -0.117, "mean_absolute_difference_as_percent_of_the_mean_size": 10.3, "mean_absolute_difference_in_changes_between_members_as_percent_of_their_mean_size": 37.5}}}, {"quantity": "the fastest reaction's effective free-energy barrier G at 250 °C and 10 Pa, in eV, such that its rate for a site is (kT/h) exp(−G/kT)", "methods_and_checks": ["Each member is the first loss from one small, full layer, of a molecule from its better-held half (or of the nearest pairs, for a disulfide). A molecule's going back as it came is left out of the losses by heat. Which sorts were searched depends on what lies near those molecules, such as a proton of the face's, so a difference between members may be their packings' doing. A lower path, or another reaction altogether, may exist. Plane-wave PAW DFT on slabs in the DFT code. Learned potentials proposed the structures, r²SCAN+rVV10 converged them, and any other method is a single point on those. Energies have no zero-point terms. The fastest of the searched reactions is taken for each member, by transition-state theory at 250 °C and 10 Pa, so its sort can change along the series. No rate can exceed the gas's collisions with a site. A star marks what is bound to the surface, and an amorphous face is one small patch, whose sites may not be typical. A product can fall back until its by-product leaves, or until a further step uses it up, which is assumed to take a second. An H atom that splits off an arriving molecule on a metal is assumed not to return. This method's transition states missed our check against measurements: r²SCAN+rVV10 put 18 of 19, mostly of small molecules on silicon and metals, lower against the gas than experiments do, and was off by 0.38 eV on average (76% of their mean size, or 3.7 decades in a rate at 250 °C), and rev-vdW-DF2 by 0.30 eV (59%). A second check judged r²SCAN+rVV10's mean errors by pass marks that we fixed beforehand. Its measurements are mostly of small molecules, and its desorptions mostly of weakly bound ones, near 200 K. The 55 free-energy barriers to desorption from metals were 22% off, mostly too high, which passes, but is no better than guessing one value for all (rev-vdW-DF2 was 30% off, mostly too low, and misses). Without Au and Ag r²SCAN+rVV10's error is 32%, which would miss. The 31 on bare oxides and graphite were 18% off, which passes (rev-vdW-DF2 was 29% off, and misses). The 20 prefactors of desorption were 1.5 decades off, mostly too high, which only just passes, but is no better than guessing one value for all. The 16 free-energy barriers to a first reaction on metals were 26% off, mostly too low, which misses (rev-vdW-DF2 was 26% off, mostly too low, and misses). The 14 free-energy barriers to a layer's decomposition on metals were 51% off, mostly too high, which misses, and is no better than guessing one value for all (rev-vdW-DF2 was 50% off, and misses). The worst was four times too high, in a perfect layer that left its fragments no free site, and 3 more layers gave no value. The 10 chances that a precursor reacts at a collision were 4.2 decades off, too high in 8, which misses, and is no better than guessing one value for all (rev-vdW-DF2 was 4.0 decades off, too high in 8, and misses). About half of those references are our estimates from the dose that saturates a face, whereas the calculation is for its best site. The 12 chances that H₂ or CH₄ reacts at a collision with a metal were 1.6 decades off, too high in 12, which passes (rev-vdW-DF2 was 1.0 decades off, too high in 10, and passes). The 43 full layers' densities were 27% off, which misses. On metals the outcome was right for 42 of 43 molecules that react on heating, and 18 of 27 that leave whole, which misses. Another 5 of its slowest cases hadn't ended. No rate was checked for a precursor of Mo, Ru or Hf, on a native oxide, or for any precursor on a layer. These are calculated steps on ideal slabs, and no forecast of whether or where a film grows, even where the methods agree. A rule that we built on such steps called 22 of 50 published cases of selective deposition rightly (44%), where always saying “no selectivity” gets 25."], "members": [{"member": "bare Cu(111)", "note": "C₅H₇O₂* + NH₃ → Hacac + NH₂*. In r²SCAN+rVV10 its products lie 0.53 eV above that top, which can matter more to its rate. In r²SCAN+rVV10 that rate is 10^-2.2 s⁻¹. Its cell is the wider one. The face has rearranged under the bound molecule, in that 2 of its Cu–O bonds parted. The binding includes that, and no barrier to it was searched for. ", "r²SCAN+rVV10": 1.58, "rev-vdW-DF2": 1.53, "optB88-vdW": 1.59}, {"member": "bare Ru(0001)", "note": "C₅H₇O₂* + NH₃ → Hacac + NH₂*. A stretch of its way has no located saddle, and a higher one may lie there. In r²SCAN+rVV10 its products lie 0.55 eV above that top, which can matter more to its rate. In r²SCAN+rVV10 that rate is 10^-5.1 s⁻¹. Its cell is the wider one. The layer is crowded, in that its weakest molecule gains 1.2 eV less than a lone one in r²SCAN+rVV10. Any one molecule's loss can relieve that, so a fast loss may only thin the layer. ", "r²SCAN+rVV10": 1.88, "rev-vdW-DF2": 1.92, "optB88-vdW": 1.84}, {"member": "bare W(110)", "note": "C₅H₇O₂* + NH₃ → Hacac + NH₂*. In r²SCAN+rVV10 its products lie 1.49 eV above that top, which can matter more to its rate. In r²SCAN+rVV10 that rate is 10^-11.3 s⁻¹. Its cell is the wider one. The layer is crowded, in that its weakest molecule gains 0.5 eV less than a lone one in r²SCAN+rVV10. Any one molecule's loss can relieve that, so a fast loss may only thin the layer. ", "r²SCAN+rVV10": 2.53, "rev-vdW-DF2": 2.22, "optB88-vdW": 2.25}], "agreement": {"margin": 0.05, "all methods": {"on_each_member's_sign": {"agree": 3, "disagree": 0}, "on_each_pair's_order": {"agree": 3, "disagree": 0}}, "rev-vdW-DF2 against r²SCAN+rVV10": {"on_each_member's_sign": {"agree": 3, "disagree": 0}, "on_each_pair's_order": {"agree": 3, "disagree": 0}, "mean_difference": -0.107, "mean_absolute_difference_as_percent_of_the_mean_size": 6.7, "mean_absolute_difference_in_changes_between_members_as_percent_of_their_mean_size": 36.8}, "optB88-vdW against r²SCAN+rVV10": {"on_each_member's_sign": {"agree": 3, "disagree": 0}, "on_each_pair's_order": {"agree": 3, "disagree": 0}, "mean_difference": -0.103, "mean_absolute_difference_as_percent_of_the_mean_size": 5.5, "mean_absolute_difference_in_changes_between_members_as_percent_of_their_mean_size": 30.5}}}]}